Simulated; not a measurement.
{"formula": "Cu2CdSnS4", "space_group": "Pmn2_1", "property": "point defect", "of": {"defect": "In on Cd's site"}, "method": {"name": "r²SCAN supercell at one k-point, searched from several starting structures in PBEsol, corrected for its size, and set against HSE06's band edges", "program": "VASP 6.6.1, with our DFT code for the band edges and the permittivity, and pydefect 0.10.1 for the correction"}, "notes": ["Only the nearest neighbours are listed, so longer bonds may be left out.", "The remaining notes are on the crystal's structure and ground state.", "r²SCAN puts Cu's and Ag's filled d levels too high, so such a compound's gap is typically 0.6 to 1.1 eV too narrow, and can close."], "caution": "Some of these results are doubtful; see the notes after them.", "structure": {"cell": {"a": 7.853, "b": 6.719, "c": 6.43}, "sites": [["Cu", "4b", 0.2504, 0.1677, 0], ["Cd", "2a", 0, 0.3335, 0.5015], ["Sn", "2a", 0, 0.6737, 0.9994], ["S", "2a", 0, 0.3235, 0.8981], ["S", "2a", 0, 0.6951, 0.3787], ["S", "4b", 0.257, 0.1477, 0.3573]], "relaxed_in": "r²SCAN", "starting_structure": "a guess, made by putting other elements into a known structure and scaling its cell"}, "values": {"host_band_gap_eV": 1.13, "stable_charges": [1, 0], "transition_levels": [{"charges": "+1/0", "above_valence_band_eV": 1.12, "below_conduction_band_eV": 0.01, "kind": "shallow donor"}], "formation_energy_with_fermi_level_at_valence_band_top_eV": {"+1": -0.34, "0": 0.78}, "formation_energy_with_fermi_level_in_mid_gap_eV": 0.23, "growth_for_these_energies": {"favours_the_defect": "most", "chemical_potentials_from_elements_at_0_K_eV": {"In": -1.22, "Cd": -1.11}, "in_equilibrium_with": ["the phases into which the crystal would decompose, in its place", "solid CdS from the Materials Project", "solid SnS from the Materials Project", "solid Cu₃SnS₄ from Alexandria", "solid CuInS₂ from the Materials Project"]}}, "ground_state": {"method": "r²SCAN", "program": "our DFT code", "energy_above_hull_meV_per_atom": 9, "magnetic_order": "none"}, "notes_on_the_results": {"notes": ["Charges from +1 to −1 were calculated, in a supercell of 64 atoms whose images lie 12.2 Å apart. There, at one mean-value k-point, away from Γ, VASP relaxed ten defect structures with PBEsol, and then, with r²SCAN, the best at each charge that the defect held. A relaxation stops, often at its first step in the second functional, once it is predicted to gain under 4 meV more in the first or 8 meV in the second, and that gain is counted. One that runs out of steps may have up to 50 meV left. The size correction (after Kumagai and Oba) uses a static permittivity of 10.8 to 11.8 by axis, from our DFT code's perturbation theory with r²SCAN. That functional gives this crystal a direct gap of only 0.33 eV, so the permittivity is a rough one, from a coarse k-mesh that avoids the points of high symmetry.", "Aligned by the mean electrostatic potential, HSE06's valence-band top lies 0.66 eV below r²SCAN's, and its conduction-band bottom 0.13 eV above r²SCAN's, whose gap is 0.34 eV with the supercell's settings. These values leave out spin–orbit coupling, which narrows the ground state's gap by 0.02 eV. Unless it is said below, a deep level stays put while those edges move, so its depth changes by that edge's shift.", "The level (+1/0) is shallow: no deeper state of its electron was found by a search that began in PBEsol, and a hydrogen-like model with a calculated band mass of 0.13 free-electron masses binds it by roughly 0.014 eV.", "At a charge of +1, it has 4 S at 2.51 Å, where Cd had 4 S at 2.55 Å.", "These energies put the crystal 9 meV per atom above its competing phases of other formulas, which is within the functional's error, so it is taken as level with them, which narrows the chemical potentials' range or fixes them.", "At a charge of −1 the extra electrons spread widely from each of the search's usual starting structures that settled in PBEsol, whose conduction band lies too low. So three distorted starting structures were relaxed again at a k-point where that band lies 0.25 eV higher. The lowest structure that kept those electrons localised was relaxed in r²SCAN at the usual k-point, and kept them there too.", "With the Fermi level at the valence-band top, the formation energy is 2.86 eV at a charge of −1. By these runs that charge is never stable, and in a larger cell the defect may not keep it.", "With the Fermi level less than 0.34 eV above the valence-band top its energy is below zero, so it would form until it had pushed the Fermi level back.", "Another form of this crystal is 3 meV per atom lower, so this one may be unstable to a distortion that this supercell can't hold."], "on_the_method": {"known_error": "Twenty donors' levels were 0.15 eV from measured ones on average, but the seven deeper than 0.1 eV were 0.4 off and the worst 1.4; formation energies were 0.5 eV off for Schottky and Frenkel pairs, nearly all in halides, and a like calculation of neutral oxygen vacancies was 0.8 eV off."}}, "run_times": {"this_property": ["Our DFT code, r²SCAN single point (16 atoms, 36 k-points): 21 s on 4 vCPUs (Intel Xeon).", "Our DFT code, HSE06 single point with band energies (16 atoms, 54 k-points, bands at 1 k-point): 5.2 min on 16 vCPUs (Intel Xeon).", "Our DFT code, r²SCAN single point with band energies (16 atoms, 64 k-points, bands at 4 k-points): 25 s on 4 vCPUs (Intel Xeon).", "Our DFT code, r²SCAN DFPT permittivity and Born charges with their ground state (16 atoms, 36 k-points): 6.5 min on 16 vCPUs (Intel Xeon).", "Our DFT code, r²SCAN DFPT Γ-point phonons with their ground state (16 atoms, 36 k-points): 57 min on 16 vCPUs (Intel Xeon).", "pydefect, finite-size charge corrections, 10 runs: 2 s each on 4 vCPUs, summing to 20 s.", "Its runs, timed or not, include those on the perfect crystal, and any on an element, but not those behind its hull of competing phases."]}}